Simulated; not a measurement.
{"formula": "NiSeS", "space_group": "P3m1", "property": "orbital make-up of the electronic states", "method": {"name": "r²SCAN+rVV10, with Löwdin's projections of the states", "program": "our DFT code", "known_error": "In our tests on 61 crystals, our DFT code and VASP agreed within 0.05 eV on a centre and 1 point on a share nine times in ten, but another choice of orbitals often changes a share by 10 to 60% of itself, and typically moves a centre by 0.1 eV, or by 0.3 for an early metal's d and 0.7 for a metal's p."}, "notes": ["Our DFT code projects the states on free atoms' orbitals, made orthogonal by Löwdin's method, and our own script averages over energy, so counts and shares are approximate.", "A shell's centre is the mean energy of the middle 80% of its filled states, over all its element's atoms, and its marks are the means around their 10% and 90% points. Its count includes its share of the bonds, so a formally empty shell has one too.", "Energies are from the Fermi level, and states are counted down to −12 eV, or −17 for Se 4p and S 3p. A shell may have gaps between its marks, so its centre is a mean and needn't be a level. Weight in a distant band can pull a mark far out, and the centre too.", "Densities of states are of both spins, and are converged to about 5%, except beside narrow peaks and in dips. Those at the Fermi level are averaged over about 0.1 eV, so beside a steep edge they take in its tail.", "The rest of the states lies in shells that aren't named, such as most elements' outer s, or in no orbital, as between the atoms. Most metals' empty p shells aren't projected on, so their neighbours' counts and shares take in part of that weight.", "These states are calculated without spin–orbit coupling, which would split Se 4p."], "caution": "The crystal's structure or ground state is in some doubt; see the notes after the results.", "values": {"filled_shells": {"Ni 3d": {"electrons_per_atom": 8.5, "centre_eV": -3.05, "lower_mark_eV": -4.9, "upper_mark_eV": -1.7}, "Se 4p": {"electrons_per_atom": 4.2, "centre_eV": -3.94, "lower_mark_eV": -6.5, "upper_mark_eV": -1.2}, "S 3p": {"electrons_per_atom": 4.5, "centre_eV": -3.96, "lower_mark_eV": -6.4, "upper_mark_eV": -1.1}}, "states_at_the_fermi_level_per_eV_per_atom": 0.42, "mean_states_per_eV_per_atom_in_ranges_from_the_fermi_level": {"−1.5 to 0 eV": 0.4, "−0.3 to 0 eV": 0.28, "0 to 0.3 eV": 0.54, "0 to 1.5 eV": 0.77}, "shares_at_the_fermi_level_percent": {"Ni 3d": 39, "Se 4p": 30, "S 3p": 25, "the rest": 6}, "states_at_the_fermi_level_per_eV_per_atom_of_its_element": {"Ni 3d": 0.49, "Se 4p": 0.38, "S 3p": 0.32}}, "structure": {"cell": {"a": 3.447, "c": 4.86}, "sites": [["Ni", "1a", 0, 0, 0], ["Se", "1b", "1/3", "2/3", 0.2616], ["S", "1c", "2/3", "1/3", 0.7719]], "relaxed_in": "r²SCAN+rVV10", "starting_structure": "a calculated one from the Alexandria database"}, "ground_state": {"method": "r²SCAN+rVV10", "program": "our DFT code", "energy_above_hull_meV_per_atom": 63, "magnetic_order": "none"}, "notes_on_the_results": {"notes": ["Within 1.5 eV of the Fermi level the density of states, per eV and atom and averaged over about 0.1 eV, is highest (1.16) at +1.35 eV. Within 1.5 eV of the Fermi level it is lowest (0.20) at −0.30 eV.", "The remaining notes are on the crystal's structure and ground state.", "Another structure of this formula, one from the Materials Project in space group P2_13, lies 46 meV per atom below the crystal."]}, "run_times": {"this_property": ["Our DFT code, r²SCAN+rVV10 single point with density of states (3 atoms, 1,008 k-points, 6,776-point k-mesh for the density of states): 26 s on 4 vCPUs (AMD EPYC)."]}}